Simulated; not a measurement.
{"formula": "Pd4Sb", "space_group": "I4/m", "property": "plasma frequency and Fermi velocity", "method": {"name": "r²SCAN", "program": "The DFT code and BoltzTraP2 26.3.1", "known_error": "In our tests on 28 metals, its plasma frequencies missed the measured ones by 13% in the median and were mostly too high, most of all in the magnets Fe and FeSn, at 1.7 and 2.6 times the measured."}, "notes": ["BoltzTraP2 interpolated the bands from 1155 irreducible k-points. The sums over the Fermi surface are at 300 K, without spin–orbit coupling. The plasma frequency is Drude's, unscreened. All electrons are taken to have one mean free path λ, which isn't calculated. Correlations that make electrons heavier are left out."], "values": {"plasma_frequency_eV": 5.8, "rms_fermi_velocity_1e5_m_per_s": 6.68, "resistivity_times_mean_free_path_1e-16_ohm_m2": 10.2, "lowest_plasma_frequency_eV": 5.64, "highest_plasma_frequency_eV": 5.88, "resistivity_times_mean_free_path_along_best_axis_1e-16_ohm_m2": 9.69, "resistivity_times_mean_free_path_along_worst_axis_1e-16_ohm_m2": 10.5}, "structure": {"cell": {"a": 6.165, "c": 4.192}, "sites": [["Pd", "8h", 0.1972, 0.394, 0], ["Sb", "2a", 0, 0, 0]], "relaxed_in": "r²SCAN", "starting_structure": "a calculated one, made by putting other elements into a structure from the Materials Project or the Crystallography Open Database and relaxing it with the learned potential PET-OMat"}, "ground_state": {"method": "r²SCAN", "program": "dft", "energy_above_hull_meV_per_atom": 15, "magnetic_order": "none"}, "notes_on_the_results": {"notes": ["The plasma frequency is 5.88 eV in the ab plane and 5.64 along c, with a root mean square of 5.80. On their own k-mesh, these sums have 0.46 states per eV and atom at the Fermi level.", "The resistivity times λ is 10.5 × 10⁻¹⁶ Ω m² in the ab plane and 9.69 along c, with a harmonic mean of 10.2.", "The remaining notes are on the crystal's structure and ground state.", "Another structure of this formula, one built by analogy with a form of LiPd₃Sb, in space group P-1, lies 8 meV per atom below the crystal."]}, "run_times": {"this_property": ["r²SCAN single point with band energies, 4 runs (5 atoms, 640 k-points): from 16 s (bands at 320 k-points) to 28 s (bands at 352 k-points) on 4 vCPUs (AMD EPYC), summing to 85 s.", "r²SCAN single point with band energies (5 atoms, 640 k-points, bands at 1,155 k-points): 10 s on 16 vCPUs (AMD EPYC).", "BoltzTraP2, band interpolation and Boltzmann transport, 3 runs (5 atoms, 4 bands): from 10 s (352 irreducible k-points) to 16 s (1,155 irreducible k-points) on 4 vCPUs (AMD EPYC), summing to 37 s.", "Together these used 11 vCPU-minutes."]}}